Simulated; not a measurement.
{"material": "TiN(001) on Zr-ended CaZrO₃(010) (orthorhombic perovskite structure)", "family": "metal films on oxides and halides", "design": {"metal": "TiN(001)", "substrate": "CaZrO3(010):Zr"}, "interface": "TiN(001) on Zr-ended CaZrO₃(010) (orthorhombic perovskite structure)", "metal_structure": "rock salt", "model": "A clean film on a clean face, at 0 K. It is strained to a common cell with at least six of its atoms to a layer, and never to a smaller one or a multiple of that, even where the two lattices match, so it usually meets the face at many different sites. The work of adhesion is the work to part them, or twice the metal's surface energy if that is less. The contact angle follows from it by the Young–Dupré equation.", "method": "r²SCAN+rVV10 with PAW at 450 eV, in the DFT code. The learned potential PET-MAD searched for the face's reconstruction and the film's placing, and DFT relaxed the lowest that it found, with the ceramic's lower half held and the film's outer layers rigid. There is no dipole correction. The metal's surface energy is for the film's own strain, by r²SCAN+rVV10, with its own PAW datasets and a smooth cutoff centred on 510 eV. The crystal was strained in the plane as the film is, and its planes' spacing was relaxed. A slab of eight such planes, with one cell in the plane and so no room to reconstruct, was relaxed, and counted from that crystal. With no strain that method gives 1.77 J/m², against 1.78 at 450 eV in the DFT code. Each material's crystal, the ceramic's surface energy and an insulator's band edges were calculated once beforehand, and aren't among this design's timed runs. The crystals and edges are from the DFT code, and a surface energy whose method isn't given above is from the DFT code.", "check_against_measurements": {"summary": "The work of adhesion was compared with published wetting, mostly read at second hand (Harding 1970, Ogino 1973, Li 1992, Gladkikh 2015, and others). Nearly all is of liquid drops, whose works were divided by 0.78, the median ratio of the liquids' measured tensions to the calculated surface energies. On 46 pairs, changes were 0.73 J/m² off, against 0.84 for predicting none, but changes of substrate alone were no better than predicting none, and Fe, Co and Ni on silica came out about 1 J/m² too low. So the least change is supported only for a change of metal. A single contact angle, fitted to all pairs, does better, at 0.60. Pairs that reacted in the laboratory were left out, though some are allowed here, such as Ti on MgO. The angle was not scored, and the height and the barrier are unchecked. Three pairs that were found later, on Y₂O₃ and BaTiO₃, were missed by 0.4 to 0.6 J/m², and leave those figures nearly as they are. Only 16 of the listed crystals were compared, so the rest are unchecked, as are films of Sb, Bi and compounds.", "properties": {"work of adhesion": {"bar": "missed, with an error in a change of 0.73 J/m² where at most 0.45 was allowed, and 73% of signs right where 80% were needed", "least_change_taken_as_resolved": "0.8 J/m²"}}, "failed": {"a work of adhesion's change between two substrates": "an error in a change of 0.68 J/m², against a bar of 0.45 and 0.60 for predicting no change"}}, "warnings": ["This face's ending names its highest atoms, or an ionic crystal's highest cation, which needn't make up its whole outer plane.", "The film is perfectly ordered, and none of its elements is let gather at a face. Its contact angle is only formal."], "caution": "Some of these results are doubtful; see the notes after them.", "work_of_adhesion_J_per_m2": 2.06, "work_to_part_J_per_m2": 2.06, "work_to_part_before_sides_relax_J_per_m2": 2.49, "work_to_part_by_PET_MAD_J_per_m2": 1.41, "given_back_as_sides_relax_J_per_m2": {"film": 0.26, "ceramic": 0.17}, "contact_angle_degrees": 66, "metal_surface_energy_J_per_m2": 1.46, "ceramic_surface_energy_mean_of_both_faces_J_per_m2": 1.48, "first_layer_above_highest_ceramic_atom_angstrom": 2.11, "first_layer_to_nearest_ceramic_atom": {"N–Ca": {"least_angstrom": 4.49, "mean_angstrom": 4.72, "film_atoms": 4, "film_atoms_near_the_least": 2, "near_means_within_angstrom": 0.35}, "N–O": {"least_angstrom": 2.79, "mean_angstrom": 2.81, "film_atoms": 4, "film_atoms_near_the_least": 4, "near_means_within_angstrom": 0.35}, "N–Zr": {"least_angstrom": 2.32, "mean_angstrom": 3.05, "film_atoms": 4, "film_atoms_near_the_least": 2, "near_means_within_angstrom": 0.35}, "Ti–Ca": {"least_angstrom": 4.71, "mean_angstrom": 4.79, "film_atoms": 4, "film_atoms_near_the_least": 4, "near_means_within_angstrom": 0.35}, "Ti–O": {"least_angstrom": 2.06, "mean_angstrom": 2.56, "film_atoms": 4, "film_atoms_near_the_least": 2, "near_means_within_angstrom": 0.35}, "Ti–Zr": {"least_angstrom": 3.11, "mean_angstrom": 3.2, "film_atoms": 4, "film_atoms_near_the_least": 4, "near_means_within_angstrom": 0.35}}, "in_the_top_angstrom_of_a_cell_of_the_bare_face": "4 O and 2 Zr", "area_angstrom2": 32.0, "film_principal_strains": [-0.0368, -0.0687], "angle_as_laid_between_film_shortest_in_plane_bond_and_face_shortest_repeat_degrees": 46.0, "k_mesh": [5, 5, 1], "electron_barrier_with_HSE06_edges_eV": 1.4, "ceramic_HSE06_gap_on_its_mesh_eV": 5.66, "barrier_range_over_the_middle_atoms_eV": 0.04, "barrier_definition": "The bulk's HSE06 conduction edge, lined up on the electrostatic potential at the slab's middle atoms, less the slab's r²SCAN+rVV10 Fermi level. The range is the span of those atoms' line-ups. That span is between single sites of a thin, relaxed slab, and isn't the mean's error. In 173 test designs the innermost atoms alone moved the mean by at most about 0.25 eV.", "bulk_HSE06_and_r2SCAN_edges_seconds_on_16_CPUs": 69, "crystals": ["CaZrO₃ is indexed in Pnma, with a = 5.755 Å, b = 7.991 Å, c = 5.565 Å, as DFT relaxed it. It started from the Crystallography Open Database's entry 1532747, which PET-MAD relaxed first."], "structure_relaxed_by_PET_MAD": {"cell_angstrom": [[5.565, 0.0, 0.0], [0.0, 5.755, 0.0], [0.0, 0.0, 33.96]], "elements": ["Ca", "Ca", "O", "O", "O", "O", "Zr", "Zr", "O", "O", "Ca", "Ca", "O", "O", "O", "O", "Zr", "Zr", "O", "O", "Ca", "Ca", "O", "O", "O", "O", "Zr", "Zr", "O", "O", "Ca", "Ca", "O", "O", "O", "O", "Zr", "Zr", "O", "O", "Ti", "Ti", "Ti", "Ti", "N", "N", "N", "N", "Ti", "Ti", "Ti", "Ti", "N", "N", "N", "N", "Ti", "Ti", "Ti", "Ti", "N", "N", "N", "N", "Ti", "Ti", "Ti", "Ti", "N", "N", "N", "N"], "positions_angstrom": [[2.917, 0.357, 5.663], [5.43, 3.235, 5.663], [3.323, 2.582, 5.5], [5.023, 5.46, 5.5], [1.742, 4.65, 7.01], [1.04, 1.773, 7.01], [2.763, 2.894, 7.43], [0.019, 0.017, 7.43], [3.821, 1.076, 7.862], [4.525, 3.954, 7.862], [2.85, 5.451, 9.476], [5.496, 2.574, 9.476], [2.183, 3.121, 9.471], [0.599, 0.243, 9.471], [4.468, 4.028, 11.0], [3.879, 1.15, 11.0], [0.003, 5.753, 11.458], [2.779, 2.876, 11.458], [1.096, 1.729, 11.929], [1.687, 4.607, 11.929], [2.705, 0.294, 13.447], [0.075, 3.172, 13.446], [3.386, 2.632, 13.494], [4.96, 5.509, 13.494], [1.692, 4.62, 15.038], [1.09, 1.742, 15.035], [2.786, 2.888, 15.467], [5.558, 0.01, 15.467], [3.898, 1.182, 15.98], [4.448, 4.059, 15.979], [2.873, 5.488, 17.501], [5.466, 2.608, 17.502], [2.16, 3.101, 17.502], [0.616, 0.226, 17.5], [4.316, 4.17, 18.995], [4.025, 1.293, 18.997], [0.012, 5.726, 19.44], [2.763, 2.85, 19.443], [1.232, 1.589, 19.887], [1.547, 4.47, 19.888], [6.938, 1.499, 21.949], [6.968, 4.378, 21.952], [9.734, 1.486, 22.192], [9.738, 4.364, 22.193], [8.349, 0.061, 22.025], [8.383, 2.924, 21.824], [5.525, 0.046, 21.825], [5.558, 2.938, 22.022], [8.329, 2.931, 24.137], [8.333, 0.054, 24.185], [5.572, 2.932, 24.183], [5.574, 0.054, 24.134], [6.953, 1.492, 24.156], [6.954, 4.37, 24.156], [9.736, 1.492, 24.206], [9.736, 4.369, 24.207], [6.953, 1.493, 26.348], [6.953, 4.371, 26.348], [9.735, 1.493, 26.348], [9.735, 4.371, 26.348], [8.344, 0.055, 26.348], [8.344, 2.932, 26.348], [5.562, 0.055, 26.348], [5.562, 2.932, 26.348], [8.344, 2.932, 28.46], [8.344, 0.055, 28.46], [5.562, 2.932, 28.46], [5.562, 0.055, 28.46], [6.953, 1.493, 28.46], [6.953, 4.371, 28.46], [9.735, 1.493, 28.46], [9.735, 4.371, 28.46]]}, "structure_relaxed_by_DFT": {"cell_angstrom": [[5.565, 0.0, 0.0], [0.0, 5.755, 0.0], [0.0, 0.0, 33.96]], "elements": ["Ca", "Ca", "O", "O", "O", "O", "Zr", "Zr", "O", "O", "Ca", "Ca", "O", "O", "O", "O", "Zr", "Zr", "O", "O", "Ca", "Ca", "O", "O", "O", "O", "Zr", "Zr", "O", "O", "Ca", "Ca", "O", "O", "O", "O", "Zr", "Zr", "O", "O", "Ti", "Ti", "Ti", "Ti", "N", "N", "N", "N", "Ti", "Ti", "Ti", "Ti", "N", "N", "N", "N", "Ti", "Ti", "Ti", "Ti", "N", "N", "N", "N", "Ti", "Ti", "Ti", "Ti", "N", "N", "N", "N"], "positions_angstrom": [[2.917, 0.357, 5.663], [5.43, 3.235, 5.663], [3.323, 2.582, 5.5], [5.023, 5.46, 5.5], [1.742, 4.65, 7.01], [1.04, 1.773, 7.01], [2.763, 2.894, 7.43], [0.019, 0.017, 7.43], [3.821, 1.076, 7.862], [4.525, 3.954, 7.862], [2.85, 5.451, 9.476], [5.496, 2.574, 9.476], [2.183, 3.121, 9.471], [0.599, 0.243, 9.471], [4.468, 4.028, 11.0], [3.879, 1.15, 11.0], [0.003, 5.753, 11.458], [2.779, 2.876, 11.458], [1.096, 1.729, 11.929], [1.687, 4.607, 11.929], [2.698, 0.302, 13.468], [0.082, 3.179, 13.468], [3.391, 2.637, 13.472], [4.955, 5.514, 13.472], [1.678, 4.603, 15.005], [1.102, 1.725, 15.005], [2.787, 2.888, 15.464], [5.558, 0.011, 15.464], [3.88, 1.157, 15.958], [4.464, 4.035, 15.959], [2.865, 5.486, 17.521], [5.478, 2.609, 17.522], [2.174, 3.101, 17.469], [0.604, 0.223, 17.469], [4.325, 4.16, 19.034], [4.015, 1.282, 19.034], [0.014, 5.731, 19.439], [2.762, 2.854, 19.439], [1.205, 1.614, 19.812], [1.57, 4.49, 19.813], [6.934, 1.501, 21.865], [6.97, 4.379, 21.865], [9.731, 1.481, 22.074], [9.737, 4.359, 22.074], [8.34, 0.06, 22.002], [8.375, 2.921, 21.761], [5.529, 0.043, 21.76], [5.563, 2.937, 22.003], [8.331, 2.931, 23.985], [8.331, 0.055, 24.133], [5.573, 2.932, 24.134], [5.573, 0.053, 23.985], [6.951, 1.493, 24.1], [6.953, 4.371, 24.1], [9.734, 1.493, 24.116], [9.735, 4.37, 24.116], [6.952, 1.493, 26.287], [6.952, 4.371, 26.287], [9.734, 1.493, 26.287], [9.734, 4.371, 26.287], [8.343, 0.054, 26.287], [8.343, 2.932, 26.287], [5.561, 0.054, 26.287], [5.561, 2.932, 26.287], [8.343, 2.932, 28.399], [8.343, 0.054, 28.399], [5.561, 2.932, 28.399], [5.561, 0.054, 28.399], [6.952, 1.493, 28.399], [6.952, 4.371, 28.399], [9.734, 1.493, 28.399], [9.734, 4.371, 28.399]]}, "notes_on_the_results": {"warnings": ["To fit the cell, the film's area is reduced by over 5%. The metal's surface energy is that strained film's. The comparison with measurements used unstrained ones, so it doesn't test this one.", "The work to part, the contact angle and any cap on the work of adhesion are the strained film's too. A thick film or a drop would shed the strain, and its values would need a less strained cell."]}, "run_times": ["search of a film's placings with PET-MAD (72 atoms): 49 s on 16 vCPUs (AMD EPYC).", "r²SCAN+rVV10 relaxation of a slab, 5 runs (32 to 72 atoms): 42 to 167 s each on 16 vCPUs (AMD EPYC).", "r²SCAN+rVV10 levels of a slab (72 atoms): 89 s on 16 vCPUs (Intel Xeon).", "r²SCAN+rVV10 relaxation of a metal's crystal and slab, 2 runs (16 atoms): 81 to 84 s each on 16 vCPUs (Intel Xeon)."]}